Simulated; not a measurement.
{"compound": "Pd(C11H21N2)(allyl)", "formula": "C14H26N2Pd", "g_per_mol": 328.8, "ligands_with_charges_guessed_from_their_bond_lengths": {"C11H21N2": "CC(=CC(C)=NC(C)C)[N-]C(C)C, bound by 2 N", "allyl": "C=C[CH2-], bound by 3 C"}, "crystal": "The start is a measured structure (at 100 K, Tian et al., 2006, doi:10.1021/om0606486; COD 4074451). As it's used here, it's in P2_1/c and is made of molecules, with 4 C14H26N2Pd in a primitive cell.", "method": "Plane-wave PAW DFT in VASP 6.6.1, at 520 eV, without spin–orbit coupling. rev-vdW-DF2 relaxed the crystal, with its cell and in its starting symmetry unless a mode at Γ proved clearly unstable, and the free molecule. r²SCAN-D4, r²SCAN+rVV10 and, in all but the dearest crystals, PBE0-D4 are single points on those structures. The compound is taken to stay this crystal and to evaporate whole: melting, other crystal forms, the loss of a ligand and decomposition weren't calculated, so a value doesn't show that it can be sublimed. Each molecule is in a cube that keeps it over 9 Å from its images, with a dipole correction. The crystal's k-mesh is 2×2×1 for its energies, in a primitive cell of 9.1×9.5×17.1 Å, and repeats over at least 10.5 Å for its relaxation. PBE0's exact exchange is cut off at 7 Å in both phases. No larger or smaller molecule was tried in the vapour. Its vibrations weren't calculated, so it has no vapour pressure, and the crystal's stability is untested.", "known_errors": ["In a check against measurements, rev-vdW-DF2 met our marks for enthalpies and temperatures, but missed our mark for changes between like compounds. They're mostly halides, carbonyls, cyclopentadienyls and β-diketonates, with no amide or alkoxide. Some vibrations, single points and gases' shapes were redone after its first scores.", "On 69 measured crystals the enthalpy's mean error was 13% in rev-vdW-DF2, 13% in r²SCAN-D4, 19% in r²SCAN+rVV10 and 11% in PBE0-D4, with biases of +8%, +3%, +17% and +3%. Part of that is the measurements', as two of one compound differ by 13% on average, in the 39 that have several. In rev-vdW-DF2 the change between 92 like pairs was off by 14 kJ/mol (81% of its mean size), with the right sign in 40 of the 53 changes of 10 kJ/mol or more.", "On 29, the kelvins at which a measured pressure is reached were off by 8%, 12%, 8% and 12%, in that order of methods, and the pressures by a mean 1.0, 1.6, 1.0 and 1.7 powers of ten. For the 16 metal-organics, hypothetical packings included, log10 of the calculated pressure over the measured one averaged +1.2, +1.9, +0.1 and +2.4, and 9 M(acac)3's entropies of sublimation were 12 to 20% too high, which r²SCAN+rVV10's high enthalpies offset.", "Hypothetical packings were off by 24% in 25 enthalpies and 15% in 6 temperatures, in rev-vdW-DF2. The worst temperature, ZrBr4's, was off by -44%.", "A second DFT program, our DFT code, repeated 44 early crystals' static energies on the same structures. It differed by a mean 1.5% in r²SCAN+rVV10, but was always lower in rev-vdW-DF2: by 4 to 7% for compounds with carbon, and by up to 18% for halides.", "In small crystals, 680 eV (six tested) or finer grids (five) moved the static energies by 0.6% at most. Another 3 Å on the least vacuum and the mesh's least repeat (eleven) moved them by up to 0.3%, or 2% in SbI3. A larger cell for the vibrations moved six crystals' entropies by up to 1.6%, and their lowest optical modes by up to 7%, but in 39 whose first cell had forces of over 0.04 eV/Å it moved the entropy by up to 6%, and in 17 of those a low mode by 10 to 58%. ", "For a random 30 early molecules of over 35 atoms, a longer search of the gas's shapes, from another seed, gained at most 0.6 kJ/mol (0.3% of the static energy). "], "spin": {"net_unpaired_electrons": "0", "about": "No other spin of the crystal's own molecule was calculated."}, "sublimation": [{"change": "Pd(C11H21N2)(allyl), crystal → Pd(C11H21N2)(allyl), gas", "static_energy_kJ_per_mol": {"rev-vdW-DF2": 121.2, "r²SCAN-D4": 109.9, "r²SCAN+rVV10": 125.7, "PBE0-D4": 103.4, "range": "22.3 kJ/mol, 19% of their mean size"}, "enthalpy_at_298_K_kJ_per_mol_guessed_as_2RT_less": {"rev-vdW-DF2": 116.2, "r²SCAN-D4": 105.0, "r²SCAN+rVV10": 120.8, "PBE0-D4": 98.4, "range": "22.4 kJ/mol, 20% of their mean size"}}], "parts_of_the_first_static_energy_kJ_per_mol": {"parting_the_rigid_molecules_in_rev-vdW-DF2": 122.5, "their_relaxing_in_the_gas_in_rev-vdW-DF2": -1.3, "the_D4_term_of_r²SCAN-D4": 71.1, "the_D4_term_of_PBE0-D4": 116.2}, "in_rev-vdW-DF2": {"mean_bonds_Å": {"measured": {"Pd–N": 2.088, "Pd–C": 2.145}, "relaxed_crystal": {"Pd–N": 2.09, "Pd–C": 2.165}, "gas": {"Pd–N": 2.087, "Pd–C": 2.159}}, "crystal": {"density_g_per_cm3": 1.505, "short_contacts_between_molecules_Å": {"C···H": 2.69, "H···H": 2.16, "N···H": 2.73, "Pd···C": 3.8}, "space_group": "P2_1/c", "hall_symbol": "-P 2ybc", "cell_Å_and_degrees": [9.055, 17.111, 11.836, 90.0, 127.694, 90.0], "fractional_sites": "Pd 0.0561 0.8931 0.6055; N 0.9907 0.9345 0.7358; N 0.8104 0.8269 0.4922; C 0.6587 0.9127 0.5554; C 0.8136 0.9450 0.6841; C 0.6595 0.8508 0.4771; C 0.7657 0.9910 0.7676; C 0.4739 0.8090 0.3765; C 0.2951 0.8961 0.9603; C 0.2125 0.0400 0.8969; C 0.7526 0.7651 0.2770; C 0.9829 0.7068 0.5253; C 0.1392 0.9573 0.8852; C 0.8016 0.7527 0.4248; C 0.2994 0.9636 0.6793; C 0.1497 0.8772 0.4752; C 0.3022 0.8935 0.6179; H 0.5227 0.9286 0.5261; H 0.8489 0.0447 0.8154; H 0.6173 0.0069 0.6971; H 0.7893 0.9553 0.8551; H 0.4385 0.7976 0.2709; H 0.3617 0.8442 0.3614; H 0.4743 0.7522 0.4211; H 0.2361 0.8377 0.9487; H 0.3710 0.8938 0.9151; H 0.3955 0.9098 0.0752; H 0.1002 0.0835 0.8521; H 0.2714 0.0454 0.8392; H 0.3221 0.0556 0.0097; H 0.6132 0.7917 0.2027; H 0.7526 0.7090 0.2311; H 0.8531 0.8046 0.2833; H 0.0129 0.6993 0.6301; H 0.1025 0.7373 0.5433; H 0.9708 0.6488 0.4800; H 0.0789 0.9573 0.9427; H 0.6904 0.7162 0.4105; H 0.4092 0.9737 0.7929; H 0.2354 0.0163 0.6133; H 0.1424 0.8205 0.4295; H 0.0769 0.9255 0.3994; H 0.4044 0.8477 0.6854"}, "gas": {"Pd(C11H21N2)(allyl)": {"search": "The learned potential OrbMol-v2 relaxed 32 shaken starts, with any groups turned, and no other isomer tried. DFT relaxed the shape that it has in the crystal's start, and the potential's lowest. They ended within 0.3 kJ/mol.", "ligand_atoms_at_bonding_distance": "Pd has 3 C and 2 N", "dipole_D": 0.69, "structure_Å": "Pd 0.522 -0.322 0.422; N -0.436 -0.791 -1.372; N -0.700 1.359 0.599; C -2.472 0.331 -0.691; C -1.732 -0.529 -1.526; C -1.958 1.320 0.169; C -2.506 -1.099 -2.702; C -2.939 2.424 0.528; C 1.680 -0.867 -2.647; C 0.327 -2.989 -2.292; C -0.351 2.541 2.778; C 1.217 2.905 0.811; C 0.284 -1.466 -2.468; C -0.214 2.590 1.251; C 1.741 -2.097 0.714; C 1.522 -0.311 2.350; C 2.299 -0.994 1.392; H -3.540 0.388 -0.897; H -2.283 -2.159 -2.887; H -3.583 -0.999 -2.519; H -2.279 -0.545 -3.628; H -2.882 2.719 1.585; H -3.962 2.093 0.315; H -2.754 3.326 -0.079; H 1.612 0.219 -2.810; H 2.305 -1.034 -1.759; H 2.179 -1.322 -3.517; H -0.686 -3.412 -2.222; H 0.864 -3.268 -1.377; H 0.836 -3.458 -3.150; H -1.395 2.371 3.079; H -0.017 3.492 3.222; H 0.251 1.730 3.205; H 1.274 2.973 -0.286; H 1.918 2.123 1.136; H 1.543 3.867 1.239; H -0.257 -1.261 -3.408; H -0.833 3.432 0.894; H 2.304 -2.549 -0.103; H 1.040 -2.762 1.228; H 1.917 0.605 2.788; H 0.807 -0.861 2.971; H 3.225 -0.540 1.021"}}}, "run_times": ["r²SCAN single point on a molecule, to choose its spin, in VASP (43 atoms): 60 s on 16 vCPUs (Intel Xeon).", "rev-vdW-DF2 relaxation of a crystal and its cell in VASP (172 atoms): 1,919 s on 16 vCPUs (AMD EPYC).", "single points on a crystal, up to r²SCAN+rVV10, in VASP (172 atoms): 750 s on 16 vCPUs (Intel Xeon).", "single points on a crystal, up to PBE0, in VASP (172 atoms): 6,914 s on 16 vCPUs (AMD EPYC).", "rev-vdW-DF2 single point on a molecule in its crystal's shape, in VASP (43 atoms): 176 s on 16 vCPUs (AMD EPYC).", "a search of a molecule's shapes, with the learned potential OrbMol-v2 (43 atoms): 153 s on 8 vCPUs (AMD EPYC).", "rev-vdW-DF2 relaxation of a molecule in VASP, 2 runs (43 atoms): 566 to 570 s each on 16 vCPUs (AMD EPYC).", "single points on a molecule, up to r²SCAN+rVV10, in VASP (43 atoms): 456 s on 16 vCPUs (AMD EPYC).", "single points on a molecule, up to PBE0, in VASP (43 atoms): 461 s on 16 vCPUs (AMD EPYC)."]}